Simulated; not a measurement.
{"formula": "Pb2NiWO6", "space_group": "Fm-3m", "property": "relaxed structure and formation energy", "method": {"name": "r²SCAN+U (U = 2.4 eV on Ni and 3 eV on W)", "program": "dft", "known_error": "On oxides and halides with a U in our tests, it missed measured formation enthalpies by 0.03 eV per atom and volumes by 1% on average. Its competing phases and elements may have used any of our builds. Put on one zero, their energies agreed within 0.13 meV per atom in nine of ten, but about one magnetic run in fifty ended in another state."}, "notes": ["A learned potential took the relaxation's first steps, and DFT finished it. No distortion of lower symmetry was looked for, except any that an order of spins or orbitals brings, so the crystal may be unstable against one.", "The values with spin–orbit coupling rest on a further run, with no atom moved and the spins started along c. All the others leave it out. Without spin–orbit coupling, the formation energy of a compound of Pb or Bi is probably too low.", "The hull is built from a list of measured and predicted phases of these elements, in the same method. Most of those were relaxed by a learned potential and then loosely by DFT, which in a few left the potential's cell as it was.", "The energies of the metals with a U, and of O₂, F₂ and Cl₂, each have a shift that is fitted to measured formation enthalpies.", "The formation energy is relative to fcc Pb, Ni's fitted energy, W's fitted energy and O₂'s fitted energy.", "Our list of phases has no other structure of this formula, so none was compared.", "The relaxed crystal is itself among the listed phases, one from the Materials Project.", "Its gap is called direct or indirect in the zone of the magnetic cell, which is twice as large as the crystal's primitive cell and folds its bands.", "The formation energy isn't corrected for spin–orbit coupling.", "In our tests on oxides of divalent Mn or Ni, the gap in r²SCAN with a U was mostly too narrow, by up to 1.8 eV.", "With spin–orbit coupling a gap in r²SCAN+U is usually too narrow, so it needn't be nearer the real one than the gap without.", "r²SCAN+U can choose the wrong magnetic order, or give one to a crystal that really has none."], "structure": {"cell": {"a": 7.954}, "sites": [["Pb", "8c", 0.25, 0.25, 0.25], ["Ni", "4a", 0, 0, 0], ["W", "4b", 0.5, 0.5, 0.5], ["O", "24e", 0.2587, 0, 0]], "relaxed_in": "r²SCAN+U (U = 2.4 eV on Ni and 3 eV on W)", "before_relaxation": {"source": "a calculated one from the Materials Cloud three-dimensional crystals database, as copied in the data set Massive Atomic Diversity", "space_group": "Fm-3m", "cell": {"a": 7.894}, "sites": [["Pb", "8c", 0.25, 0.25, 0.25], ["Ni", "4a", 0, 0, 0], ["W", "4b", 0.5, 0.5, 0.5], ["O", "24e", 0.2561, 0, 0]]}}, "values": {"formation_energy_eV_per_atom": -1.689, "energy_above_hull_meV_per_atom": 39, "band_gap_eV": 3.17, "gap_is_direct": false, "least_direct_gap_eV": 3.33, "density_g_per_cm3": 9.94, "volume_Å3_per_atom": 12.58, "magnetic_order": "antiferromagnetic", "kind_of_order_is_decided_in_this_method": true, "net_moment_μB_per_formula_unit": 0.0, "band_gap_with_spin_orbit_eV": 2.9, "dimensions_of_bonding": 3, "is_polar": false, "nearest_neighbours_Å": {"W–O": 1.92, "Ni–O": 2.06, "Pb–O": 2.81}, "neighbours": {"Pb": "12 O at 2.81 Å [PbO₁₂ cuboctahedron]", "Ni": "6 O at 2.06 Å [NiO₆ octahedron]", "W": "6 O at 1.92 Å [WO₆ octahedron]", "O": "1 W at 1.92 Å, 1 Ni at 2.06 Å (W–O–Ni 180°) and 4 Pb at 2.81 Å"}, "shortest_distances_of_other_pairs_Å": {"Pb–Ni": 3.44, "Pb–W": 3.44, "Pb–Pb": 3.98, "Ni–W": 3.98}, "lowest_mixture_of_other_formulas": [{"formula": "PbWO4", "space_group": "P2_1/c", "share_of_atoms": 0.45, "formation_energy_eV_per_atom": -2.025, "structure_is_from": "the Materials Project"}, {"formula": "Pb5WO8", "space_group": "P2_1/c", "share_of_atoms": 0.35, "formation_energy_eV_per_atom": -1.627, "structure_is_from": "OQMD"}, {"formula": "NiO", "space_group": "Fm-3m", "share_of_atoms": 0.2, "formation_energy_eV_per_atom": -1.234, "structure_is_from": "the Materials Project"}], "energy_above_that_mixture_meV_per_atom": 39}, "notes_on_the_results": {"notes": ["Through its 12 O, Pb shares faces with 6 Pb, 4 Ni and 4 W, and corners with 12 Pb. Through its 6 O, Ni shares faces with 8 Pb, and corners with 6 W. Through its 6 O, W shares faces with 8 Pb, and corners with 6 Ni.", "Occupations of the d shells' natural orbitals, out of 1 for each spin, with U = 2.4 eV on Ni and 3 eV on W: Ni, majority 1.00 × 3, 0.99 × 2 and minority 0.99 × 3, 0.13 × 2; W, 0.39 × 2, 0.34 × 3 in both spins."]}, "run_times": {"relaxation_and_ground_state": ["r²SCAN+U single point, 7 runs: from 5 s (10 atoms, 4×4×4 k-mesh, light settings) to 14 s (10 atoms, 8×8×8 k-mesh, spin-polarised) on 4 vCPUs (AMD EPYC), summing to 73 s.", "r²SCAN+U single point (20 atoms, 256 k-points, spin-polarised): 15 s on 16 vCPUs (AMD EPYC).", "r²SCAN+U relaxation (10 atoms, 4×4×4 k-mesh, spin-polarised, 5 steps): 11 s on 4 vCPUs (AMD EPYC).", "r²SCAN+U single point with band energies, 2 runs (20 atoms, 256 k-points, spin-polarised): 19 s (bands at 36 k-points) and 22 s (bands at 46 k-points) on 16 vCPUs (AMD EPYC).", "r²SCAN+U single point with band energies (20 atoms, 36 k-points, bands at 9 k-points, spin-polarised): 16 s on 4 vCPUs (AMD EPYC).", "r²SCAN+U+SOC single point with band energies, 2 runs (20 atoms, 36 k-points): 66 s (bands at 9 k-points) and 6.9 min (with a search for the band edges over many further k-points) on 16 vCPUs (AMD EPYC).", "Together these used 2.5 vCPU-hours."]}}